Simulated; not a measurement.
{"material": "Pm-3m LaSn₃(100) on Pnnm Zr₂Se(010)", "family": "joints between two conductors", "design": {"substrate": "Zr2Se", "film": "LaSn3", "fit": 1}, "method": "One abrupt interface between two stoichiometric slabs in vacuum, at 0 K, with the film strained to the substrate. Indices are on the axes of each space group's standard setting. Each crystal was relaxed beforehand in r²SCAN+rVV10 in VASP. The learned potential PET-MAD ranked its faces and endings, and with D3 chose the arrangement, and but for magnetic metals and some other magnets set the film's thinning and inner displacements and each slab's far face, which DFT holds as they are. r²SCAN+rVV10 in our DFT code (PAW, 480 eV, dipole correction) relaxed up to 6 Å on each side of the interface, and the same atoms of each slab alone, for up to three pairs of endings. The values are those of the pair with the highest work of separation less the cost of its two cuts, which is the potential's less what the bare slabs gain in DFT.", "check_against_measurements": {"summary": "The works were compared with published values for 30 pairs. The 6 pairs of solid elements, whose values rest on estimated surface energies, were 0.27 J/m² off (root mean square), but the 24 of a metal on a carbide, nitride or boride, mostly measured as liquid drops and then raised by 28% (the median by which the solid metals' calculated surface energies exceed their liquids' measured surface tensions), were 1.3 J/m² too high on average, and their differences hardly beat predicting none (1.15 against 1.26 J/m²). The work functions of 41 faces, nearly all of elements, were 0.31 eV off, and 0.11 eV too low on average. Works between other compounds, and the distance, are unchecked. About a fifth of the library was added after this comparison: most of its magnets, ordered alloys and semimetals, every crystal of over 24 atoms, and those with Pr, Nd or a noble gas.", "properties": {"work of separation": {"bar": "missed, with an error in a change of 1.18 J/m², against a bar of 0.45 and 1.44 for predicting no change", "least_change_taken_as_resolved": "1.45 J/m²"}, "contact potential": {"bar": "missed, with an error in a change of 0.41 eV, against a bar of 0.30 and 0.82 for predicting no change", "least_change_taken_as_resolved": "0.45 eV"}}}, "warnings": ["Only those faces of Zr₂Se that have small cells were tried, so it may have one of lower energy.", "Nothing tests how far the two crystals would react in time, or whether this interface could be grown. Other faces, endings or oxygen contents can give very different values."], "caution": "Some of these results are doubtful; see the notes after them.", "substrate": {"formula": "Zr2Se", "space_group": "Pnnm", "lattice_lengths_A": [12.661, 15.819, 3.618], "face": "(010)", "cells_in_the_ending": 1, "outer_planes_before_relaxing": "ZrSe, Zr₂ at 0.7 Å, ZrSe at 1.4 Å, Se at 2.3 Å", "on_the_relaxed_bare_face": "each element's outermost atom lies at a depth of 0.0 Å for Se and 0.1 Å for Zr", "bare_work_function_eV": 3.74}, "film": {"formula": "LaSn3", "space_group": "Pm-3m", "lattice_lengths_A": [4.781, 4.781, 4.781], "face": "(100)", "cells_in_the_ending": 1, "outer_planes_before_relaxing": "Sn₂, LaSn at 2.4 Å", "on_the_relaxed_bare_face": "each element's outermost atom lies at a depth of 0.0 Å for Sn and 2.7 Å for La", "note": "The lattice lengths are the unstrained crystal's, and the bare levels the strained film's.", "bare_work_function_eV": 4.51}, "fit": "6 cells of LaSn₃(100) on 3 of Zr₂Se(010), with [01-2] along [001], in 137.4 Å² and 180 atoms; the film is strained by +3.3% and −3.0% in the plane and +0.0% along its normal", "values": {"work_of_separation_J_per_m2": 2.22, "shortest_distance_across_A": 2.9, "contact_potential_eV": 0.77}, "standard_errors": {}, "definitions": {"work_of_separation_J_per_m2": "The energy to part the interface into two relaxed slabs, with the film still strained.", "shortest_distance_across_A": "The shortest distance between an atom of the substrate and one of the film.", "contact_potential_eV": "The film's work function less the substrate's, on the bare faces that join."}, "search": ["the learned potential PET-MAD, with D3's dispersion, relaxed 48 placings of 6 pairs of endings, and has a work of separation of 2.22 J/m² for this one", "Zr₂Se ends, before relaxing and in one cell of its face, in ZrSe, Zr₂ at 0.7 Å, ZrSe at 1.4 Å, Se at 2.3 Å", "LaSn₃ ends, before relaxing and in one cell of its face, in Sn₂, LaSn at 2.4 Å"], "other_endings": ["in the same DFT with LaSn₃ ending in LaSn, Sn₂ at 2.4 Å, which ranks 0.29 J/m² behind: contact potential −0.44 eV and work of separation 1.93 J/m², with a bare work function of 3.30 eV for LaSn₃ and Sn–Zr nearest across (its joined cell's furthest atom, of Sn, moved 1.33 Å; less sure, for a rearranged joined cell and a slab that may have changed form)", "in the same DFT with Zr₂Se ending in Se, Zr at 0.6 Å, Zr₂Se at 1.1 Å, Zr at 2.0 Å, which ranks 0.52 J/m² behind: contact potential +0.73 eV and work of separation 1.70 J/m², with a bare work function of 3.79 eV for Zr₂Se and Sn–Zr nearest across (its joined cell's furthest atom, of Sn, moved 2.54 Å; less sure, for a rearranged joined cell)"], "bonding": "shortest distance across 2.90 Å (Sn–Se, the film's atom first); contacts within 1.17 times their covalent radii and 0.7 Å of both atoms' shortest: Sn–Se 1.5 per nm² at 2.90–2.96 Å, Sn–Zr 19.6 per nm² at 2.90–3.55 Å", "structure": {"cell_A": [[-10.854, 0.0, 0.0], [-3.618, -12.661, 0.0], [0.0, 0.0, 43.2]], "symbols": "Se Zr Zr Se Zr Zr Zr Zr Se Zr Zr Se Zr Se Zr Zr Se Zr Se Zr Zr Se Zr Zr Zr Zr Se Zr Zr Se Zr Se Zr Zr Se Zr Se Zr Zr Se Zr Zr Zr Zr Se Zr Zr Se Zr Se Zr Zr Se Zr Se Zr Zr Se Zr Zr Zr Zr Se Zr Zr Se Zr Se Zr Zr Se Zr Se Zr Zr Se Zr Zr Zr Zr Se Zr Zr Se Zr Se Zr Zr Se Zr Se Zr Zr Se Zr Zr Zr Zr Se Zr Zr Se Zr Se Zr Zr Se Zr La Sn Sn Sn La Sn Sn Sn La Sn Sn Sn La Sn Sn Sn La Sn Sn Sn La Sn Sn Sn La Sn Sn Sn La Sn Sn Sn La Sn Sn Sn La Sn Sn Sn La Sn Sn Sn La Sn Sn Sn La Sn Sn Sn La Sn Sn Sn La Sn Sn Sn La Sn Sn Sn La Sn Sn Sn La Sn Sn Sn", "substrate_atoms": 108, "positions_from_the_learned_potential_A": [[-10.86, -2.31, 7.22], [-10.85, -12.37, 8.02], [-9.05, -7.41, 8.34], [-10.85, -9.52, 8.24], [-10.86, -4.77, 8.39], [-9.05, -1.91, 9.25], [-9.04, -10.78, 9.94], [-10.85, -7.92, 10.74], [-10.85, -3.25, 10.85], [-9.04, -5.31, 10.79], [-10.86, -0.42, 11.33], [-10.85, -10.35, 11.98], [-9.04, -2.54, 12.78], [-9.04, -7.33, 12.83], [-10.85, -5.34, 13.46], [-9.04, -11.67, 13.56], [-10.85, -1.0, 14.19], [-10.85, -8.87, 14.25], [-9.04, -4.02, 15.07], [-9.04, -6.74, 15.72], [-10.85, -11.6, 16.19], [-9.04, -9.55, 16.2], [-9.04, -1.55, 16.25], [-10.85, -4.42, 17.09], [-10.85, -8.24, 17.87], [-9.06, -11.09, 18.66], [-9.02, -3.08, 18.77], [-10.85, -1.05, 18.66], [-9.04, -5.96, 19.14], [-9.04, -8.69, 19.97], [-10.85, -3.82, 20.65], [-10.83, -11.75, 20.77], [-9.0, -1.19, 21.24], [-10.87, -7.36, 21.45], [-9.07, -5.37, 21.92], [-9.09, -10.1, 22.36], [-7.24, -2.31, 7.22], [-7.23, -12.37, 8.02], [-5.43, -7.41, 8.34], [-7.23, -9.52, 8.24], [-7.24, -4.77, 8.39], [-5.43, -1.91, 9.25], [-5.42, -10.78, 9.94], [-7.24, -7.92, 10.74], [-7.24, -3.25, 10.85], [-5.43, -5.31, 10.79], [-7.24, -0.42, 11.33], [-7.23, -10.35, 11.98], [-5.43, -2.54, 12.78], [-5.43, -7.33, 12.83], [-7.24, -5.34, 13.46], [-5.43, -11.67, 13.56], [-7.24, -1.0, 14.19], [-7.24, -8.87, 14.25], [-5.43, -4.02, 15.07], [-5.43, -6.74, 15.72], [-7.24, -11.6, 16.19], [-5.43, -9.55, 16.2], [-5.43, -1.55, 16.25], [-7.23, -4.43, 17.09], [-7.25, -8.23, 17.86], [-5.44, -11.09, 18.66], [-5.42, -3.08, 18.76], [-7.22, -1.03, 18.67], [-5.41, -5.95, 19.13], [-5.44, -8.65, 19.93], [-7.21, -3.83, 20.68], [-7.29, -11.71, 20.72], [-5.39, -1.1, 21.29], [-7.27, -7.33, 21.56], [-5.33, -5.46, 21.9], [-5.42, -10.32, 22.02], [-3.62, -2.31, 7.22], [-3.62, -12.37, 8.02], [-12.67, -7.41, 8.34], [-3.62, -9.52, 8.24], [-3.62, -4.77, 8.39], [-1.81, -1.91, 9.25], [-12.66, -10.78, 9.94], [-3.62, -7.92, 10.74], [-3.62, -3.25, 10.85], [-1.81, -5.31, 10.79], [-3.62, -0.42, 11.33], [-3.62, -10.35, 11.98], [-1.81, -2.54, 12.78], [-12.66, -7.33, 12.83], [-3.62, -5.34, 13.46], [-12.66, -11.67, 13.56], [-3.62, -1.0, 14.19], [-3.62, -8.87, 14.25], [-1.81, -4.02, 15.07], [-12.66, -6.74, 15.72], [-3.62, -11.6, 16.19], [-12.66, -9.55, 16.2], [-1.81, -1.55, 16.25], [-3.62, -4.42, 17.09], [-3.62, -8.24, 17.86], [-12.64, -11.13, 18.66], [-1.82, -3.07, 18.74], [-3.62, -1.02, 18.67], [-1.82, -5.96, 19.1], [-12.66, -8.72, 19.92], [-3.61, -3.78, 20.68], [-3.6, -11.81, 20.69], [-1.84, -1.09, 21.25], [-3.56, -7.49, 21.57], [-1.82, -5.39, 21.84], [-12.73, -10.32, 22.13], [-11.57, -5.45, 35.98], [-12.47, -8.62, 35.98], [-2.82, -6.5, 33.72], [-10.35, -7.55, 33.73], [-11.56, -5.45, 31.39], [-12.46, -8.62, 31.39], [-2.82, -6.51, 29.0], [-10.35, -7.56, 29.0], [-11.55, -5.4, 26.61], [-12.36, -8.58, 26.79], [-2.45, -6.83, 24.33], [-10.04, -7.73, 24.26], [-4.93, -7.56, 35.98], [-5.83, -10.73, 35.98], [-7.04, -8.61, 33.72], [-3.72, -9.66, 33.73], [-4.93, -7.56, 31.39], [-5.83, -10.73, 31.39], [-7.04, -8.62, 29.0], [-3.72, -9.67, 29.0], [-4.96, -7.61, 26.75], [-5.83, -10.79, 26.79], [-6.88, -8.86, 24.18], [-3.8, -9.46, 24.26], [-9.16, -9.67, 35.98], [-6.44, -0.18, 35.98], [-11.26, -10.72, 33.72], [-7.94, -11.77, 33.73], [-9.15, -9.67, 31.39], [-6.43, -0.17, 31.39], [-11.26, -10.73, 29.0], [-7.94, -11.78, 29.0], [-8.99, -9.75, 26.68], [-6.47, -0.2, 26.68], [-11.15, -10.55, 24.54], [-8.4, -12.42, 24.12], [-13.38, -11.78, 35.98], [-10.66, -2.29, 35.98], [-1.01, -0.17, 33.72], [-8.54, -1.22, 33.73], [-13.37, -11.78, 31.39], [-10.65, -2.28, 31.39], [-1.01, -0.17, 29.0], [-8.54, -1.23, 29.0], [-13.43, -11.65, 26.73], [-10.62, -2.21, 26.52], [-5.15, -12.55, 24.11], [-9.13, -0.49, 24.07], [-3.13, -1.23, 35.98], [-4.02, -4.4, 35.98], [-5.23, -2.28, 33.72], [-1.91, -3.33, 33.73], [-3.12, -1.23, 31.39], [-4.02, -4.39, 31.39], [-5.23, -2.28, 29.0], [-1.91, -3.34, 29.0], [-3.13, -1.3, 26.68], [-4.04, -4.41, 25.8], [-6.99, -2.39, 23.44], [-3.61, -2.45, 23.44], [-7.35, -3.34, 35.98], [-8.25, -6.51, 35.98], [-9.45, -4.39, 33.72], [-6.13, -5.44, 33.73], [-7.34, -3.34, 31.39], [-8.24, -6.51, 31.39], [-9.45, -4.39, 29.0], [-6.13, -5.45, 29.0], [-7.33, -3.35, 26.66], [-8.33, -6.51, 26.82], [-11.13, -2.64, 23.4], [-6.73, -5.7, 24.44]], "relaxed_positions_A": [[-10.86, -2.31, 7.22], [-10.85, -12.37, 8.02], [-9.05, -7.41, 8.34], [-10.85, -9.52, 8.24], [-10.86, -4.77, 8.39], [-9.05, -1.91, 9.25], [-9.04, -10.78, 9.94], [-10.85, -7.92, 10.74], [-10.85, -3.25, 10.85], [-9.04, -5.31, 10.79], [-10.86, -0.42, 11.33], [-10.85, -10.35, 11.98], [-9.04, -2.54, 12.78], [-9.04, -7.33, 12.83], [-10.85, -5.34, 13.46], [-9.04, -11.67, 13.56], [-10.85, -1.0, 14.19], [-10.85, -8.87, 14.25], [-9.04, -4.02, 15.07], [-9.04, -6.74, 15.72], [-10.85, -11.6, 16.19], [-9.04, -9.55, 16.2], [-9.04, -1.55, 16.25], [-10.85, -4.41, 17.09], [-10.85, -8.27, 17.87], [-9.07, -11.13, 18.66], [-9.03, -3.11, 18.78], [-10.86, -1.1, 18.7], [-9.04, -5.96, 19.16], [-9.04, -8.71, 19.94], [-10.83, -3.81, 20.69], [-10.84, -11.78, 20.76], [-9.02, -1.23, 21.28], [-10.9, -7.37, 21.44], [-9.07, -5.42, 21.93], [-9.08, -10.18, 22.28], [-7.24, -2.31, 7.22], [-7.23, -12.37, 8.02], [-5.43, -7.41, 8.34], [-7.23, -9.52, 8.24], [-7.24, -4.77, 8.39], [-5.43, -1.91, 9.25], [-5.42, -10.78, 9.94], [-7.24, -7.92, 10.74], [-7.24, -3.25, 10.85], [-5.43, -5.31, 10.79], [-7.24, -0.42, 11.33], [-7.23, -10.35, 11.98], [-5.43, -2.54, 12.78], [-5.43, -7.33, 12.83], [-7.24, -5.34, 13.46], [-5.43, -11.67, 13.56], [-7.24, -1.0, 14.19], [-7.24, -8.87, 14.25], [-5.43, -4.02, 15.07], [-5.43, -6.74, 15.72], [-7.24, -11.6, 16.19], [-5.43, -9.55, 16.2], [-5.43, -1.55, 16.25], [-7.23, -4.41, 17.09], [-7.25, -8.26, 17.86], [-5.43, -11.14, 18.66], [-5.42, -3.12, 18.75], [-7.22, -1.09, 18.72], [-5.41, -5.97, 19.14], [-5.45, -8.69, 19.91], [-7.21, -3.83, 20.69], [-7.29, -11.74, 20.69], [-5.39, -1.14, 21.34], [-7.25, -7.33, 21.54], [-5.32, -5.49, 21.91], [-5.46, -10.34, 22.03], [-3.62, -2.31, 7.22], [-3.62, -12.37, 8.02], [-12.67, -7.41, 8.34], [-3.62, -9.52, 8.24], [-3.62, -4.77, 8.39], [-1.81, -1.91, 9.25], [-12.66, -10.78, 9.94], [-3.62, -7.92, 10.74], [-3.62, -3.25, 10.85], [-1.81, -5.31, 10.79], [-3.62, -0.42, 11.33], [-3.62, -10.35, 11.98], [-1.81, -2.54, 12.78], [-12.66, -7.33, 12.83], [-3.62, -5.34, 13.46], [-12.66, -11.67, 13.56], [-3.62, -1.0, 14.19], [-3.62, -8.87, 14.25], [-1.81, -4.02, 15.07], [-12.66, -6.74, 15.72], [-3.62, -11.6, 16.19], [-12.66, -9.55, 16.2], [-1.81, -1.55, 16.25], [-3.62, -4.41, 17.08], [-3.62, -8.28, 17.86], [-12.65, -11.17, 18.66], [-1.81, -3.12, 18.76], [-3.63, -1.08, 18.71], [-1.83, -5.98, 19.13], [-12.67, -8.75, 19.9], [-3.63, -3.79, 20.68], [-3.6, -11.82, 20.7], [-1.84, -1.1, 21.33], [-3.58, -7.5, 21.55], [-1.84, -5.4, 21.85], [-12.7, -10.31, 22.14], [-11.55, -5.36, 36.09], [-12.45, -8.53, 36.08], [-2.8, -6.41, 33.83], [-10.33, -7.47, 33.84], [-11.54, -5.36, 31.5], [-12.44, -8.53, 31.5], [-2.8, -6.42, 29.11], [-10.33, -7.47, 29.11], [-11.57, -5.36, 26.7], [-12.34, -8.54, 26.87], [-2.34, -6.89, 24.29], [-10.03, -7.77, 24.2], [-4.92, -7.47, 36.09], [-5.81, -10.64, 36.08], [-7.02, -8.52, 33.83], [-3.7, -9.58, 33.84], [-4.91, -7.47, 31.5], [-5.81, -10.64, 31.5], [-7.02, -8.53, 29.11], [-3.7, -9.58, 29.11], [-4.91, -7.53, 26.81], [-5.82, -10.68, 26.92], [-6.9, -8.8, 24.17], [-3.82, -9.47, 24.27], [-9.14, -9.58, 36.09], [-6.42, -0.09, 36.08], [-11.24, -10.63, 33.83], [-7.92, -11.69, 33.84], [-9.13, -9.58, 31.5], [-6.41, -0.09, 31.5], [-11.24, -10.64, 29.11], [-7.92, -11.69, 29.11], [-9.0, -9.59, 26.78], [-6.42, -0.05, 26.8], [-11.09, -10.62, 24.54], [-8.3, -12.4, 24.14], [-13.36, -11.69, 36.09], [-10.64, -2.2, 36.08], [-0.99, -0.08, 33.83], [-8.53, -1.14, 33.84], [-13.35, -11.69, 31.5], [-10.64, -2.2, 31.5], [-0.99, -0.09, 29.11], [-8.53, -1.14, 29.11], [-13.41, -11.62, 26.79], [-10.64, -2.16, 26.65], [-5.09, -12.54, 24.15], [-9.07, -0.58, 24.14], [-3.11, -1.14, 36.09], [-4.01, -4.31, 36.08], [-5.21, -2.19, 33.83], [-1.89, -3.25, 33.84], [-3.1, -1.14, 31.5], [-4.0, -4.31, 31.5], [-5.21, -2.2, 29.11], [-1.89, -3.25, 29.11], [-3.11, -1.18, 26.8], [-4.06, -4.36, 25.86], [-6.99, -2.52, 23.44], [-3.66, -2.52, 23.48], [-7.33, -3.25, 36.09], [-8.23, -6.42, 36.08], [-9.44, -4.3, 33.83], [-6.11, -5.36, 33.84], [-7.32, -3.25, 31.5], [-8.22, -6.42, 31.5], [-9.43, -4.31, 29.11], [-6.11, -5.36, 29.11], [-7.36, -3.17, 26.75], [-8.27, -6.38, 26.94], [-11.19, -2.68, 23.47], [-6.75, -5.63, 24.49]], "largest_force_eV_per_A": 0.063}, "notes_on_the_results": {"warnings": ["The joined cell has rearranged, moving an atom of Sn in LaSn₃ by 2.5 Å, and another search could end elsewhere."]}, "run_times": ["structure search with the learned potential PET-MAD and D3 (180 atoms): 501 s on 16 vCPUs (AMD EPYC).", "r²SCAN+rVV10 relaxation of a slab in our DFT code, 7 runs (72 to 180 atoms): 125 to 812 s each on 16 vCPUs (AMD EPYC, Intel Xeon).", "r²SCAN+rVV10 single point of a slab in our DFT code, 3 runs (180 atoms): 469 to 491 s each on 60 vCPUs (Intel Xeon).", "r²SCAN+rVV10 single point of a slab in our DFT code, 4 runs (72 to 108 atoms): 129 to 254 s each on 16 vCPUs (AMD EPYC)."]}